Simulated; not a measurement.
{"formula": "Y3Ir2PtIn2Sn", "space_group": "Amm2", "property": "Bader charges", "method": {"name": "r²SCAN, with Bader's analysis of the density", "program": "our DFT code", "known_error": "In our tests on over 100 crystals, our DFT code's and VASP's mean charges of an element differed by 0.01 e in the median, and by about 0.3 e at most, in perchlorates, where our DFT code's match a calculation with all the electrons."}, "notes": ["A Bader charge is not an oxidation state: in a salt it's usually smaller, and in an alloy it also counts how the atoms share the space.", "Our own script averages the atoms' charges, and gives any maximum of the density on a bond between two like atoms of a non-metal or metalloid to those atoms.", "Electrons between the atoms, as in an electride, count as an atom's unless the density has a maximum there.", "The values leave out spin–orbit coupling."], "values": {"mean_charges_e": {"Y": 1.72, "Ir": -1.93, "Pt": -1.63, "In": 0.13, "Sn": 0.08}, "mean_basin_volumes_Å3": {"Y": 15.0, "Ir": 28.9, "Pt": 25.2, "In": 20.9, "Sn": 21.9}}, "structure": {"cell": {"a": 3.906, "b": 13.077, "c": 7.511}, "sites": [["Y", "2a", 0, 0, 0], ["Y", "4d", 0, 0.2041, 0.3887], ["Ir", "4e", 0.5, 0.1647, 0.0969], ["Pt", "2a", 0, 0, 0.5908], ["In", "4e", 0.5, 0.1312, 0.7238], ["Sn", "2b", 0.5, 0, 0.3333]], "relaxed_in": "r²SCAN", "starting_structure": "a calculated one from the Open Quantum Materials Database"}, "ground_state": {"method": "r²SCAN", "program": "our DFT code", "energy_above_hull_meV_per_atom": 20, "magnetic_order": "none"}, "run_times": {"this_property": ["Our DFT code, r²SCAN single point with Bader charges (9 atoms, 480 k-points): 48 s on 4 vCPUs (AMD EPYC)."]}}